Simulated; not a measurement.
{"formula": "LiH3As2O7", "space_group": "C2/m", "property": "relaxed structure and formation energy", "method": {"name": "r²SCAN", "program": "dft", "known_error": "On oxides and halides in our tests, it missed measured formation enthalpies by 0.07 eV per atom and volumes by 1% on average. Its competing phases and elements may have used any of our builds. Put on one zero, their energies agreed within 0.13 meV per atom in nine of ten, but about one magnetic run in fifty ended in another state."}, "notes": ["The hull is built from a list of measured and predicted phases of these elements, in the same method. Most of those were relaxed by a learned potential and then loosely by DFT, which in a few left the potential's cell as it was.", "The formation energy leaves out zero-point energy, which matters with so much hydrogen.", "A label such as H1 counts that element's sites, in the structure's order.", "The formation energy is relative to bcc Li, H₂ molecules, black As (not its usual form) and O₂ molecules.", "Our list of phases has no other structure of this formula, so none was compared.", "The gap in r²SCAN is typically 20 to 30% too narrow, by our tests."], "structure": {"cell": {"a": 11.465, "b": 9.175, "c": 5.62, "beta": 115.52}, "sites": [["Li", "4g", 0, 0.1512, 0], ["H", "4i", 0.3121, 0, 0.6743], ["H", "8j", 0.1309, 0.1522, 0.5058], ["As", "4h", 0, 0.3472, 0.5], ["As", "4i", 0.2707, 0, 0.0443], ["O", "4i", 0.1336, 0, 0.0674], ["O", "4i", 0.2325, 0, 0.7106], ["O", "4i", 0.4233, 0, 0.5902], ["O", "8j", 0.0747, 0.2197, 0.3709], ["O", "8j", 0.1368, 0.346, 0.8389]], "relaxed_in": "r²SCAN", "before_relaxation": {"source": "a measured one from the Crystallography Open Database", "space_group": "C2/m", "cell": {"a": 11.456, "b": 9.133, "c": 5.63, "beta": 115.56}, "sites": [["Li", "4g", 0, 0.1533, 0], ["H", "4i", 0.29, 0, 0.697], ["H", "8j", 0.116, 0.166, 0.469], ["As", "4h", 0, 0.3468, 0.5], ["As", "4i", 0.2715, 0, 0.0447], ["O", "4i", 0.1347, 0, 0.0696], ["O", "4i", 0.2346, 0, 0.7148], ["O", "4i", 0.4236, 0, 0.5892], ["O", "8j", 0.0746, 0.22, 0.3718], ["O", "8j", 0.1361, 0.346, 0.8363]]}}, "values": {"formation_energy_eV_per_atom": -1.37, "energy_above_hull_meV_per_atom": 0, "cohesive_energy_eV_per_atom": 4.0, "band_gap_eV": 4.43, "gap_is_direct": false, "least_direct_gap_eV": 4.5, "density_g_per_cm3": 3.38, "volume_Å3_per_atom": 10.26, "magnetic_order": "none", "dimensions_of_bonding": 3, "is_polar": false, "nearest_neighbours_Å": {"H–O": 0.98, "As–O": 1.63, "Li–O": 1.98}, "neighbours": {"Li": "6 O (4 at 1.98 and 2 at 2.77 Å) and 1 Li at 2.77 Å", "H1": "1 O at 1.02 Å, facing 1 O at 1.54 Å (O–H···O 174°)", "H2": "1 O at 0.98 Å, facing 1 O at 1.86 Å (O–H···O 169°)", "As1": "6 O (2 at 1.78, 2 at 1.84 and 2 at 1.87 Å) [AsO₆ octahedron, angles 81 to 98°]", "As2": "4 O (1 at 1.63, 2 at 1.72 and 1 at 1.73 Å) [AsO₄ tetrahedron, angles 104 to 115°]", "O1": "1 As at 1.63 Å and 2 Li at 1.98 Å", "O2": "1 H at 1.02 Å and 1 As at 1.73 Å", "O3": "1 H at 1.54 Å (bonded to another atom) and 2 As at 1.84 Å (As–O–As 99°)", "O4": "1 H at 0.98 Å, 1 As at 1.78 Å and 1 Li at 1.98 Å", "O5": "2 As at 1.72 and 1.87 Å (119° apart) and 1 Li at 2.77 Å"}, "lowest_mixture_of_other_formulas": [{"formula": "H5As3O10", "space_group": "P-1", "share_of_atoms": 0.462, "formation_energy_eV_per_atom": -1.16, "structure_is_from": "the Materials Project"}, {"formula": "LiAsO3", "space_group": "R-3", "share_of_atoms": 0.385, "formation_energy_eV_per_atom": -1.716, "structure_is_from": "the Materials Project"}, {"formula": "H2O", "space_group": "Cmc2_1", "share_of_atoms": 0.154, "formation_energy_eV_per_atom": -1.045, "structure_is_from": "the Materials Project"}], "energy_above_that_mixture_meV_per_atom": -13}, "measured": ["Measured at an unlisted temperature: a = 11.456 Å, b = 9.133 Å, c = 5.630 Å and β = 115.56° (Schwendtner and Kolitsch, Acta Crystallographica B, 2007; COD 2102803). The relaxed volume is 0.4% larger. In the measured cell, the relaxed fractional coordinates put every atom but H within 0.03 Å of its measured place, and every H within 0.33 Å. A measured place of H is often rough, above all where it was found with X-rays, which hardly see H and put it too near the atom that it is bonded to."], "notes_on_the_results": {"notes": ["DFT reaches this structure both by itself and after a learned potential has taken the relaxation's first steps. No distortion of lower symmetry was looked for, except any that an order of spins or orbitals brings, so the crystal may be unstable against one.", "Through its 6 O, Li shares edges with 1 Li and 2 As, and corners with 4 As. Through its 6 O, As1 shares edges with 2 Li and 1 As, and corners with 2 As (As–O–As 119°). Through its 4 O, As2 shares corners with 4 Li and 2 As (As–O–As 119°).", "The relaxed crystal is itself among the listed phases, one from the Materials Project, and the Materials Project or the COD lists a sample in its space group.", "No moments survive from a start with parallel spins.", "The band gap is indirect, from a point near k = (0.09, 0.03, 0.35) to Γ. The least direct gap lies at Γ. Here k is in the reciprocal axes of the conventional cell."]}, "run_times": {"relaxation_and_ground_state": ["The learned potential PET-MAD, first guess at the structure, which DFT may not use (26 atoms): 17 s on 4 vCPUs (Intel Xeon).", "r²SCAN single point, 2 runs (26 atoms, spin-polarised): 17 s (32 k-points) and 17 s (36 k-points) on 4 vCPUs (AMD EPYC).", "r²SCAN single point (26 atoms, 147 k-points): 10 s on 16 vCPUs (AMD EPYC).", "r²SCAN relaxation, 2 runs (26 atoms): 11 s (32 k-points, 8 steps) and 11 s (24 k-points, 9 steps) on 16 vCPUs (AMD EPYC).", "r²SCAN single point with band energies, 2 runs (26 atoms, 36 k-points): 6 s (bands at 26 k-points) and 11 s (bands at 89 k-points) on 16 vCPUs (AMD EPYC).", "r²SCAN single point with band energies (26 atoms, 36 k-points, bands at 15 k-points): 12 s on 4 vCPUs (AMD EPYC).", "Together these used 17 vCPU-minutes."]}}